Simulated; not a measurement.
{"formula": "Co6Ni5Ir", "space_group": "Cmmm", "property": "Bader charges", "method": {"name": "r²SCAN, with Bader's analysis of the density", "program": "our DFT code", "known_error": "In our tests on over 100 crystals, our DFT code's and VASP's mean charges of an element differed by 0.01 e in the median, and by about 0.3 e at most, in perchlorates, where our DFT code's match a calculation with all the electrons."}, "notes": ["Sites are numbered by element in the order of the structure's list, and are given only where an element's atoms differ by 0.05 e or more.", "A Bader charge is not an oxidation state: in a salt it's usually smaller, and in an alloy it also counts how the atoms share the space.", "Our own script averages the atoms' charges, and gives any maximum of the density on a bond between two like atoms of a non-metal or metalloid to those atoms.", "Electrons between the atoms, as in an electride, count as an atom's unless the density has a maximum there.", "The values leave out spin–orbit coupling.", "The remaining notes are on the crystal's structure and ground state.", "r²SCAN puts the magnetic metals Cr, Fe and Co too low in energy beside many of their compounds, so one that has been made can seem unstable, most of all where that element is among its competing phases.", "The magnetic orders were compared without spin–orbit coupling, which is strong on Ir, and can change which is lowest.", "r²SCAN can give a metal moments that are too large, or that the real one lacks, and can choose the wrong order."], "values": {"mean_charges_e": {"Co": 0.21, "Ni": -0.11, "Ir": -0.72}, "charges_of_unlike_sites_e": {"Ni1": -0.13, "Ni2": -0.16, "Ni3": -0.05}, "mean_basin_volumes_Å3": {"Co": 10.4, "Ni": 10.8, "Ir": 16.2}}, "structure": {"cell": {"a": 3.564, "b": 10.273, "c": 7.235}, "sites": [["Co", "4k", 0, 0, 0.2445], ["Co", "8n", 0, 0.3312, 0.2461], ["Ni", "2b", 0.5, 0, 0], ["Ni", "4i", 0, 0.1667, 0], ["Ni", "4j", 0, 0.1715, 0.5], ["Ir", "2c", 0.5, 0, 0.5]], "relaxed_in": "r²SCAN", "starting_structure": "a calculated one from the Alexandria database"}, "ground_state": {"method": "r²SCAN", "program": "our DFT code", "energy_above_hull_meV_per_atom": 21, "magnetic_order": "ferromagnetic"}, "run_times": {"this_property": ["Our DFT code, r²SCAN single point with Bader charges (12 atoms, 750 k-points, spin-polarised): 99 s on 16 vCPUs (Intel Xeon)."]}}